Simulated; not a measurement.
{"formula": "TiAg", "space_group": "P4/nmm", "property": "Bader charges", "method": {"name": "r²SCAN, with Bader's analysis of the density", "program": "our DFT code", "known_error": "In our tests on over 100 crystals, our DFT code's and VASP's mean charges of an element differed by 0.01 e in the median, and by about 0.3 e at most, in perchlorates, where our DFT code's match a calculation with all the electrons."}, "notes": ["A Bader charge is not an oxidation state: in a salt it's usually smaller, and in an alloy it also counts how the atoms share the space.", "Our own script averages the atoms' charges, and gives any maximum of the density on a bond between two like atoms of a non-metal or metalloid to those atoms.", "Electrons between the atoms, as in an electride, count as an atom's unless the density has a maximum there."], "caution": "Some of these results are doubtful; see the notes after them.", "structure": {"origin_choice": 2, "cell": {"a": 2.898, "c": 8.16}, "sites": [["Ti", "2c", 0.25, 0.25, 0.1158], ["Ag", "2c", 0.25, 0.25, 0.6274]], "relaxed_in": "r²SCAN", "starting_structure": "a calculated one from the Materials Project"}, "values": {"mean_charges_e": {"Ti": null, "Ag": -0.49}, "mean_basin_volumes_Å3": {"Ti": 14.0, "Ag": 19.6}, "electrons_outside_the_atoms_per_formula_unit": null}, "ground_state": {"method": "r²SCAN", "program": "our DFT code", "energy_above_hull_meV_per_atom": 0, "magnetic_order": "none"}, "notes_on_the_results": {"notes": ["The density has maxima away from the nuclei, whose 0.16 electrons per formula unit belong to no atom.", "Some are so faint that a small change of the density could remove them. Ti has +0.65 e with them and about +0.49 without, so its charge is not settled.", "The basins leave out 2% of the cell, where the density is under 0.001 electrons per bohr³ or belongs to no atom."]}, "run_times": {"this_property": ["Our DFT code, r²SCAN single point with Bader charges (4 atoms, 3,072 k-points): 23 s on 4 vCPUs (Intel Xeon)."]}}